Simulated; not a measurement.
{"formula": "Ir3PdGe4", "space_group": "Pm", "property": "relaxed structure and formation energy", "method": {"name": "r²SCAN", "program": "our DFT code", "known_error": "On alloys and other crystals with few anions or none in our tests, it missed measured formation enthalpies by 0.05 eV per atom and volumes by 1.5% on average. Its competing phases and elements may have used any of our builds. Put on one zero, their energies agreed within 0.13 meV per atom in nine of ten, but about one magnetic run in fifty ended in another state."}, "notes": ["A learned potential took the relaxation's first steps, and DFT finished it. No distortion of lower symmetry was looked for, except any that an order of spins or orbitals brings, so the crystal may be unstable against one.", "The values with spin–orbit coupling rest on a further run, with no atom moved. All the others leave it out. In our tests on six compounds, our DFT code and VASP differed by 0.01 eV per atom on average in the coupling's effect on the formation energy.", "The hull is built from a list of measured and predicted phases of these elements, in the same method. Most of those were relaxed by a learned potential and then loosely by DFT, which in a few left the potential's cell as it was.", "In our tests the cohesive energies of 22 transition metals missed by 0.4 eV per atom on average, and a compound carries its elements' errors in proportion.", "The states at the Fermi level are averaged over about 0.1 eV.", "A label such as Ir1 counts that element's sites, in the structure's order.", "The formation energy is relative to fcc Ir, fcc Pd (ferromagnetic in r²SCAN, unlike the real metal; the moments lower that metal by about 10 meV per Pd atom) and diamond Ge.", "Our list of phases has no other structure of this formula, so none was compared."], "values": {"formation_energy_eV_per_atom": -0.389, "energy_above_hull_meV_per_atom": 0, "cohesive_energy_eV_per_atom": 5.51, "band_gap_eV": 0.0, "states_at_fermi_level_per_eV_per_atom": 0.28, "unenhanced_sommerfeld_coefficient_mJ_per_K2_per_mol_of_atoms": 0.67, "density_g_per_cm3": 12.86, "volume_Å3_per_atom": 15.71, "magnetic_order": "none", "formation_energy_with_spin_orbit_eV_per_atom": -0.371, "band_gap_with_spin_orbit_eV": 0.0, "states_at_fermi_level_with_spin_orbit_per_eV_per_atom": 0.29, "dimensions_of_bonding": 3, "is_polar": true, "nearest_neighbours_Å": {"Ir–Ge": 2.45, "Pd–Ge": 2.48}, "neighbours": {"Ir1": "6 Ge at 2.45 to 2.57 Å and 4 Ir (1 at 2.84, 1 at 2.85 and 2 at 3.12 Å)", "Ir2 and Ir3": "6 Ge at 2.47 to 2.64 Å, 2 Ir at 2.84 to 3.12 Å and 2 Pd at 2.85 to 3.14 Å", "Pd": "6 Ge (1 at 2.48, 2 at 2.55 and 3 at 2.64 Å) and 4 Ir (1 at 2.85, 1 at 2.88 and 2 at 3.14 Å)", "Ge1": "4 Ir (1 at 2.45, 1 at 2.55 and 2 at 2.57 Å) and 2 Pd at 2.55 Å", "Ge2": "4 Ir (2 at 2.49, 1 at 2.52 and 1 at 2.53 Å), 2 Pd at 2.64 Å and 2 Ge at 2.88 Å", "Ge3": "5 Ir (2 at 2.47, 1 at 2.59 and 2 at 2.64 Å), 1 Pd at 2.48 Å and 2 Ge at 2.88 Å", "Ge4": "5 Ir (1 at 2.47, 2 at 2.48 and 2 at 2.57 Å) and 1 Pd at 2.64 Å"}, "shortest_distances_of_other_pairs_Å": {"Pd–Pd": 3.57}, "lowest_mixture_of_other_formulas": [{"formula": "Ir4Ge5", "space_group": "P-4c2", "share_of_atoms": 0.562, "formation_energy_eV_per_atom": -0.355, "structure_is_from": "the Materials Project"}, {"formula": "IrGe", "space_group": "Pnma", "share_of_atoms": 0.25, "formation_energy_eV_per_atom": -0.335, "structure_is_from": "the Materials Project"}, {"formula": "Pd2Ge", "space_group": "P-62m", "share_of_atoms": 0.188, "formation_energy_eV_per_atom": -0.522, "structure_is_from": "the Materials Project"}], "energy_above_that_mixture_meV_per_atom": -8}, "structure": {"cell": {"a": 5.591, "b": 3.573, "c": 6.292, "beta": 90.39}, "sites": [["Ir", "1a", 0, 0, 0], ["Ir", "1a", 0.5, 0, 0.0843], ["Ir", "1b", 0.0016, 0.5, 0.5932], ["Pd", "1b", 0.503, 0.5, 0.494], ["Ge", "1a", 0.3005, 0, 0.7183], ["Ge", "1a", 0.8204, 0, 0.3682], ["Ge", "1b", 0.1862, 0.5, 0.2164], ["Ge", "1b", 0.6985, 0.5, 0.8776]], "relaxed_in": "r²SCAN", "before_relaxation": {"source": "a calculated one from the Open Quantum Materials Database", "space_group": "Pm", "cell": {"a": 5.651, "b": 3.536, "c": 6.408, "beta": 90.4}, "sites": [["Ir", "1a", 0, 0, 0], ["Ir", "1a", 0.5, 0, 0.0869], ["Ir", "1b", 0.0043, 0.5, 0.5933], ["Pd", "1b", 0.5061, 0.5, 0.4956], ["Ge", "1a", 0.3027, 0, 0.7233], ["Ge", "1a", 0.8213, 0, 0.3656], ["Ge", "1b", 0.19, 0.5, 0.2197], ["Ge", "1b", 0.6993, 0.5, 0.874]]}}, "notes_on_the_results": {"notes": ["The relaxed crystal is itself among the listed phases, one from OQMD.", "No lower state came from starting with parallel spins."]}, "run_times": {"relaxation_and_ground_state": ["The learned potential PET-MAD, first guess at the structure, which DFT may not use (8 atoms): 18 s on 4 vCPUs (AMD EPYC).", "Our DFT code, r²SCAN single point, 4 runs (8 atoms): from 18 s (72 k-points, spin-polarised) to 31 s (240 k-points, spin-polarised, light settings) on 4 vCPUs (AMD EPYC), summing to 98 s.", "Our DFT code, r²SCAN single point (8 atoms, 672 k-points): 19 s on 16 vCPUs (AMD EPYC).", "Our DFT code, r²SCAN relaxation, 2 runs (8 atoms): 15 s (288 k-points, 6 steps) and 47 s (672 k-points, 5 steps) on 16 vCPUs (AMD EPYC).", "Our DFT code, r²SCAN single point with band energies (8 atoms, 336 k-points, bands at 484 k-points): 12 s on 16 vCPUs (AMD EPYC).", "Our DFT code, r²SCAN single point with density of states (8 atoms, 160 k-points, 1,280-point k-mesh for the density of states): 17 s on 16 vCPUs (AMD EPYC).", "Our DFT code, r²SCAN+SOC single point with density of states (8 atoms, 160 k-points, 1,280-point k-mesh for the density of states): 61 s on 16 vCPUs (AMD EPYC).", "Together these used 53 vCPU-minutes."]}}